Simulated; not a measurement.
{"formula": "Ca2FePt3Si4", "space_group": "P-4m2", "property": "magnetic ground state among collinear orders", "method": {"name": "r²SCAN", "program": "dft", "known_error": "On metals of V to Ni other than oxides and halides in our tests, it told rightly whether a magnet has a net moment or is an antiferromagnet in 82 of 96, made strong magnets' net moments 14% too large on average, and gave moments to 13 of 22 that have no magnetic order. Its competing phases and elements may have used any of our builds. Put on one zero, their energies agreed within 0.13 meV per atom in nine of ten, but about one magnetic run in fifty ended in another state."}, "notes": ["The moments are spins alone, and a site's is that within a sphere whose radius is about 0.4 of its atom's shortest bond.", "The values with spin–orbit coupling rest on a further run, with no atom moved and the spins started along c. All the others leave it out.", "r²SCAN puts the magnetic metals Cr, Fe and Co too low in energy beside many of their compounds, so one that has been made can seem unstable, most of all where that element is among its competing phases.", "Plain r²SCAN's moments in the antiferromagnetic metals that we tested were about right where the measured ones are large, but 1 to 2 μB too high where those are about 2 μB or less. Plain r²SCAN also gives moments, small or large, to many metals that have no magnetic order."], "caution": "Some of these results are doubtful; see the notes after them.", "values": {"magnetic_order": "antiferromagnetic", "kind_of_order_is_decided_in_this_method": true, "net_moment_μB_per_formula_unit": 0.0, "site_moments_μB": {"Fe": [2.54, -2.54]}, "with_spin_orbit": {"sizes_of_spin_moments_μB": {"Fe": 2.51}}, "without_it_on_the_same_k_points": {"sizes_of_spin_moments_μB": {"Fe": 2.5}}, "list_of_orders": [{"order": "spins opposed in all of the Fe–Fe pairs at 4.15 Å and half at 9.95 Å", "energy_meV_per_magnetic_atom": -63}, {"order": "the ground state's order (spins opposed in all of the Fe–Fe pairs at 4.15 Å and none at 9.95 Å)", "energy_meV_per_magnetic_atom": -53}, {"order": "spins opposed in all of the Fe–Fe pairs at 4.15 Å and all at 9.95 Å", "energy_meV_per_magnetic_atom": -52}, {"order": "spins opposed in half of the Fe–Fe pairs at 4.15 Å and none at 9.95 Å", "energy_meV_per_magnetic_atom": -34}, {"order": "parallel spins", "energy_meV_per_magnetic_atom": 0}]}, "structure": {"cell": {"a": 4.126, "c": 10.039}, "sites": [["Ca", "2g", 0, 0.5, 0.2493], ["Fe", "1a", 0, 0, 0], ["Pt", "1b", 0.5, 0.5, 0], ["Pt", "2g", 0, 0.5, 0.6274], ["Si", "1c", 0.5, 0.5, 0.5], ["Si", "1d", 0, 0, 0.5], ["Si", "2g", 0, 0.5, 0.8722]], "relaxed_in": "r²SCAN", "starting_structure": "a calculated one from the Alexandria database"}, "ground_state": {"method": "r²SCAN", "program": "dft", "energy_above_hull_meV_per_atom": 19}, "notes_on_the_results": {"notes": ["By their coarse meshes of k-points, the list's energies can be several meV off.", "Spins are opposed in all of the Fe–Fe pairs at 4.13 Å and in none at 5.84 Å. The spins form alternating (110) layers, 2.9 Å apart.", "This is the lowest state found from eight collinear starts. The list's distances and energies, per Fe, are from rougher runs with fewer k-points, on the structure relaxed from parallel spins. With the two compared states relaxed and with the full k-points, this state lies 70 meV per Fe below parallel spins. The order that is lowest in the list ends 2.2 meV per Fe above this one. The list leaves out further states, from −33 up."]}}